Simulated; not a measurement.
{"series": "A free film of polar orthorhombic (Pca2₁) Hf0.5Zr0.5O2 with (001) faces, at its crystal's own lattice, bare", "what_changes": "the thickness", "about": "These values are gathered from the members' own records, and the series may have further members that aren't given here. A pair of members is compared in the methods that have both. The methods disagree on it if two put it in opposite orders, each by more than any stated margin, and it's otherwise too close to tell if one is within that margin. Signs are counted likewise. A percentage is null where the mean size is within the margin. Agreement between methods doesn't show that they're right.", "quantities": [{"quantity": "the film's energy over the compound's usual crystal, in meV per cation", "methods_and_checks": ["Single points, in VASP unless another code is named, on r²SCAN+rVV10 structures that the learned potential PET-MAD searched, at 0 K with static nuclei. One-shot HSE06 is HSE06's energy and levels on r²SCAN+rVV10's orbitals, without self-consistency. r²SCAN+rVV10's bare surface energies, as means over Wulff shapes, against 17 measured on oxides, nearly all by calorimetry on powders: 28% off on average (our mark is 25%), and 7 are too large in size; the changes between them are 79% off (mark 50%), and 37 of 49 go the right way. This missed our marks. The measurements disagree too: monoclinic ZrO2 has 3.45 J/m² by its heat of solution (Radha et al., 2009), and 1.93 by that of adsorbing water (Drazin and Castro, 2015). r²SCAN+rVV10's shifts of the outer atoms, against 18 from diffraction on TiO2, Al2O3, MgO and ZnO: 64% off on average (our mark is 40%), and 12 are too large in size; 16 of 18 have the right sign. This missed our marks. A search with twice the effort, from another seed, found a lower form, by over 0.02 J/m², in 0 of 40 bare films that keep their phase. The largest gain was 0.00 J/m², or 0% of their mean surface energy. The records give the forms so found, but a film with no such start may have missed as much."], "members": [{"member": "2 layers", "note": "It has left its phase, as it was cut.", "r²SCAN+rVV10": 1386.5, "r²SCAN": 1194.1, "PBEsol": 1146.3, "LDA": 1366.8, "one-shot HSE06": 1064.6, "HSE06": 1063.0}, {"member": "3 layers", "note": "A film that we count as having left this phase is 0.79 J/m² lower in r²SCAN+rVV10. Its faces have over 11 μC/cm² of uncancelled charge. Any faces with which it leaves its phase are passed over, so its faces needn't be those that it has at other thicknesses.", "r²SCAN+rVV10": 1439.6, "r²SCAN": 1320.4, "PBEsol": 1253.9, "LDA": 1377.7, "one-shot HSE06": 1254.4, "HSE06": 1252.9}, {"member": "4 layers", "note": "It has left its phase, as it was cut.", "r²SCAN+rVV10": 779.0, "r²SCAN": 677.7, "PBEsol": 656.5, "LDA": 771.5, "one-shot HSE06": 627.5, "HSE06": 627.0}, {"member": "5 layers", "note": "It has left its phase, as it was cut.", "r²SCAN+rVV10": 667.4, "r²SCAN": 582.8, "PBEsol": 569.2, "LDA": 669.7, "one-shot HSE06": 538.9, "HSE06": 538.1}, {"member": "6 layers", "note": "It has left its phase, as it was cut, and its middle fits the monoclinic (P2₁/c) crystal.", "r²SCAN+rVV10": 528.8, "r²SCAN": 460.6, "PBEsol": 444.9, "LDA": 520.1, "one-shot HSE06": 427.6, "HSE06": 427.2}, {"member": "7 layers", "note": "It has left its phase, as it was cut, and its middle fits the monoclinic (P2₁/c) crystal.", "r²SCAN+rVV10": 460.3, "r²SCAN": 401.7, "PBEsol": 387.0, "LDA": 451.0, "one-shot HSE06": 371.9, "HSE06": 371.3}, {"member": "8 layers", "note": "It has left its phase, as it was cut, and its middle fits the monoclinic (P2₁/c) crystal.", "r²SCAN+rVV10": 408.8, "r²SCAN": 357.2, "PBEsol": 343.2, "LDA": 398.9, "one-shot HSE06": 329.4, "HSE06": 328.8}, {"member": "12 layers", "note": "A film that we count as having left this phase is 0.99 J/m² lower in r²SCAN+rVV10. Its faces have over 11 μC/cm² of uncancelled charge. The relaxation of the film didn't fully settle, and a force of 0.03 eV/Å is left. The gap of the film is closed in r²SCAN+rVV10, so electrons may have moved between its faces or into empty states. Its k-mesh is then too coarse, so its energies and the vacuum's step are unsure, and no band edge is given. A triplet of the film was tried, and didn't converge. Any faces with which it leaves its phase are passed over, so its faces needn't be those that it has at other thicknesses.", "r²SCAN+rVV10": 457.4, "r²SCAN": 436.8, "PBEsol": 415.4, "LDA": 437.5}], "agreement": {"margin": 3.0, "all methods": {"on_each_member's_sign": {"agree": 8, "disagree": 0}, "on_each_pair's_order": {"agree": 27, "disagree": 1}}, "r²SCAN against r²SCAN+rVV10": {"on_each_member's_sign": {"agree": 8, "disagree": 0}, "on_each_pair's_order": {"agree": 27, "disagree": 0, "too_close_to_tell": 1}, "mean_difference": -87.1, "mean_absolute_difference_as_percent_of_the_mean_size": 11.4, "mean_absolute_difference_in_changes_between_members_as_percent_of_their_mean_size": 13.0}, "PBEsol against r²SCAN+rVV10": {"on_each_member's_sign": {"agree": 8, "disagree": 0}, "on_each_pair's_order": {"agree": 27, "disagree": 0, "too_close_to_tell": 1}, "mean_difference": -114.0, "mean_absolute_difference_as_percent_of_the_mean_size": 14.9, "mean_absolute_difference_in_changes_between_members_as_percent_of_their_mean_size": 16.6}, "LDA against r²SCAN+rVV10": {"on_each_member's_sign": {"agree": 8, "disagree": 0}, "on_each_pair's_order": {"agree": 27, "disagree": 0, "too_close_to_tell": 1}, "mean_difference": -16.8, "mean_absolute_difference_as_percent_of_the_mean_size": 2.3, "mean_absolute_difference_in_changes_between_members_as_percent_of_their_mean_size": 4.2}, "one-shot HSE06 against r²SCAN+rVV10": {"on_each_member's_sign": {"agree": 7, "disagree": 0}, "on_each_pair's_order": {"agree": 21, "disagree": 0}, "mean_difference": -151.0, "mean_absolute_difference_as_percent_of_the_mean_size": 18.6, "mean_absolute_difference_in_changes_between_members_as_percent_of_their_mean_size": 18.7}, "HSE06 against r²SCAN+rVV10": {"on_each_member's_sign": {"agree": 7, "disagree": 0}, "on_each_pair's_order": {"agree": 21, "disagree": 0}, "mean_difference": -152.0, "mean_absolute_difference_as_percent_of_the_mean_size": 18.7, "mean_absolute_difference_in_changes_between_members_as_percent_of_their_mean_size": 18.8}}}, {"quantity": "the film's gap, in eV", "methods_and_checks": ["Single points, in VASP unless another code is named, on r²SCAN+rVV10 structures that the learned potential PET-MAD searched, at 0 K with static nuclei. One-shot HSE06 is HSE06's energy and levels on r²SCAN+rVV10's orbitals, without self-consistency. The crystals' ionisation energies in HSE06, one-shot or self-consistent, against 9 from photoemission on oxides and GaN: 7% off on average (our mark is 10%), and 3 are too large in size; the changes between them are 71% off (mark 50%), and 24 of 27 go the right way. This missed our marks. A search with twice the effort, from another seed, found a lower form, by over 0.02 J/m², in 0 of 40 bare films that keep their phase. The largest gain was 0.00 J/m², or 0% of their mean surface energy. The records give the forms so found, but a film with no such start may have missed as much. One-shot gaps are wider than self-consistent ones by 10% in TiO2, 32% in CeO2, and within 5% of them in our other compounds that had both."], "members": [{"member": "2 layers", "note": "It has left its phase, as it was cut.", "r²SCAN+rVV10": 4.59, "one-shot HSE06": 5.82, "HSE06": 5.71}, {"member": "3 layers", "note": "A film that we count as having left this phase is 0.79 J/m² lower in r²SCAN+rVV10. Its faces have over 11 μC/cm² of uncancelled charge. Any faces with which it leaves its phase are passed over, so its faces needn't be those that it has at other thicknesses.", "r²SCAN+rVV10": 2.52, "one-shot HSE06": 3.56, "HSE06": 3.34}, {"member": "4 layers", "note": "It has left its phase, as it was cut.", "r²SCAN+rVV10": 4.13, "one-shot HSE06": 5.34, "HSE06": 5.22}, {"member": "5 layers", "note": "It has left its phase, as it was cut.", "r²SCAN+rVV10": 4.09, "one-shot HSE06": 5.31, "HSE06": 5.18}, {"member": "6 layers", "note": "It has left its phase, as it was cut, and its middle fits the monoclinic (P2₁/c) crystal.", "r²SCAN+rVV10": 4.11, "one-shot HSE06": 5.33, "HSE06": 5.21}, {"member": "7 layers", "note": "It has left its phase, as it was cut, and its middle fits the monoclinic (P2₁/c) crystal.", "r²SCAN+rVV10": 4.06, "one-shot HSE06": 5.27, "HSE06": 5.15}, {"member": "8 layers", "note": "It has left its phase, as it was cut, and its middle fits the monoclinic (P2₁/c) crystal.", "r²SCAN+rVV10": 4.06, "one-shot HSE06": 5.27, "HSE06": 5.14}, {"member": "12 layers", "note": "A film that we count as having left this phase is 0.99 J/m² lower in r²SCAN+rVV10. Its faces have over 11 μC/cm² of uncancelled charge. The relaxation of the film didn't fully settle, and a force of 0.03 eV/Å is left. The gap of the film is closed in r²SCAN+rVV10, so electrons may have moved between its faces or into empty states. Its k-mesh is then too coarse, so its energies and the vacuum's step are unsure, and no band edge is given. A triplet of the film was tried, and didn't converge. Any faces with which it leaves its phase are passed over, so its faces needn't be those that it has at other thicknesses."}], "agreement": {"margin": 0.05, "all methods": {"on_each_member's_sign": {"agree": 7, "disagree": 0}, "on_each_pair's_order": {"agree": 13, "disagree": 0, "too_close_to_tell": 8}}, "one-shot HSE06 against r²SCAN+rVV10": {"on_each_member's_sign": {"agree": 7, "disagree": 0}, "on_each_pair's_order": {"agree": 13, "disagree": 0, "too_close_to_tell": 8}, "mean_difference": 1.19, "mean_absolute_difference_as_percent_of_the_mean_size": 30.3, "mean_absolute_difference_in_changes_between_members_as_percent_of_their_mean_size": 9.4}, "HSE06 against r²SCAN+rVV10": {"on_each_member's_sign": {"agree": 7, "disagree": 0}, "on_each_pair's_order": {"agree": 13, "disagree": 0, "too_close_to_tell": 8}, "mean_difference": 1.06, "mean_absolute_difference_as_percent_of_the_mean_size": 26.8, "mean_absolute_difference_in_changes_between_members_as_percent_of_their_mean_size": 14.7}}}, {"quantity": "the vacuum's level beside the polarisation's negative face, over that beside its positive one, in eV", "methods_and_checks": ["Single points, in VASP unless another code is named, on r²SCAN+rVV10 structures that the learned potential PET-MAD searched, at 0 K with static nuclei. One-shot HSE06 is HSE06's energy and levels on r²SCAN+rVV10's orbitals, without self-consistency. It hasn't been checked against measurements. A search with twice the effort, from another seed, found a lower form, by over 0.02 J/m², in 0 of 40 bare films that keep their phase. The largest gain was 0.00 J/m², or 0% of their mean surface energy. The records give the forms so found, but a film with no such start may have missed as much."], "members": [{"member": "2 layers", "note": "It has left its phase, as it was cut.", "r²SCAN+rVV10": 0.0, "r²SCAN": 0.0, "PBEsol": 0.0, "LDA": 0.0}, {"member": "3 layers", "note": "A film that we count as having left this phase is 0.79 J/m² lower in r²SCAN+rVV10. Its faces have over 11 μC/cm² of uncancelled charge. Any faces with which it leaves its phase are passed over, so its faces needn't be those that it has at other thicknesses.", "r²SCAN+rVV10": 2.39, "r²SCAN": 2.4, "PBEsol": 2.17, "LDA": 2.17}, {"member": "4 layers", "note": "It has left its phase, as it was cut.", "r²SCAN+rVV10": 0.0, "r²SCAN": 0.0, "PBEsol": 0.0, "LDA": 0.0}, {"member": "5 layers", "note": "It has left its phase, as it was cut.", "r²SCAN+rVV10": -0.05, "r²SCAN": -0.05, "PBEsol": -0.05, "LDA": -0.04}, {"member": "6 layers", "note": "It has left its phase, as it was cut, and its middle fits the monoclinic (P2₁/c) crystal.", "r²SCAN+rVV10": 0.0, "r²SCAN": 0.0, "PBEsol": 0.0, "LDA": 0.0}, {"member": "7 layers", "note": "It has left its phase, as it was cut, and its middle fits the monoclinic (P2₁/c) crystal.", "r²SCAN+rVV10": -0.07, "r²SCAN": -0.07, "PBEsol": -0.06, "LDA": -0.07}, {"member": "8 layers", "note": "It has left its phase, as it was cut, and its middle fits the monoclinic (P2₁/c) crystal.", "r²SCAN+rVV10": 0.0, "r²SCAN": 0.0, "PBEsol": 0.0, "LDA": 0.0}, {"member": "12 layers", "note": "A film that we count as having left this phase is 0.99 J/m² lower in r²SCAN+rVV10. Its faces have over 11 μC/cm² of uncancelled charge. The relaxation of the film didn't fully settle, and a force of 0.03 eV/Å is left. The gap of the film is closed in r²SCAN+rVV10, so electrons may have moved between its faces or into empty states. Its k-mesh is then too coarse, so its energies and the vacuum's step are unsure, and no band edge is given. A triplet of the film was tried, and didn't converge. Any faces with which it leaves its phase are passed over, so its faces needn't be those that it has at other thicknesses.", "r²SCAN+rVV10": 4.47, "r²SCAN": 4.57, "PBEsol": 4.26, "LDA": 4.21}], "agreement": {"margin": 0.05, "all methods": {"on_each_member's_sign": {"agree": 3, "disagree": 0, "too_close_to_tell": 5}, "on_each_pair's_order": {"agree": 17, "disagree": 0, "too_close_to_tell": 11}}, "r²SCAN against r²SCAN+rVV10": {"on_each_member's_sign": {"agree": 3, "disagree": 0, "too_close_to_tell": 5}, "on_each_pair's_order": {"agree": 17, "disagree": 0, "too_close_to_tell": 11}, "mean_difference": 0.0138, "mean_absolute_difference_as_percent_of_the_mean_size": 1.6, "mean_absolute_difference_in_changes_between_members_as_percent_of_their_mean_size": 1.7}, "PBEsol against r²SCAN+rVV10": {"on_each_member's_sign": {"agree": 3, "disagree": 0, "too_close_to_tell": 5}, "on_each_pair's_order": {"agree": 17, "disagree": 0, "too_close_to_tell": 11}, "mean_difference": -0.0525, "mean_absolute_difference_as_percent_of_the_mean_size": 6.3, "mean_absolute_difference_in_changes_between_members_as_percent_of_their_mean_size": 6.0}, "LDA against r²SCAN+rVV10": {"on_each_member's_sign": {"agree": 3, "disagree": 0, "too_close_to_tell": 5}, "on_each_pair's_order": {"agree": 17, "disagree": 0, "too_close_to_tell": 11}, "mean_difference": -0.0587, "mean_absolute_difference_as_percent_of_the_mean_size": 7.0, "mean_absolute_difference_in_changes_between_members_as_percent_of_their_mean_size": 6.8}}}, {"quantity": "the polar shift in the film's middle, as a percentage of the crystal's", "methods_and_checks": ["Single points, in VASP unless another code is named, on r²SCAN+rVV10 structures that the learned potential PET-MAD searched, at 0 K with static nuclei. One-shot HSE06 is HSE06's energy and levels on r²SCAN+rVV10's orbitals, without self-consistency. It hasn't been checked against measurements. A search with twice the effort, from another seed, found a lower form, by over 0.02 J/m², in 0 of 40 bare films that keep their phase. The largest gain was 0.00 J/m², or 0% of their mean surface energy. The records give the forms so found, but a film with no such start may have missed as much."], "members": [{"member": "2 layers", "note": "It has left its phase, as it was cut."}, {"member": "3 layers", "note": "A film that we count as having left this phase is 0.79 J/m² lower in r²SCAN+rVV10. Its faces have over 11 μC/cm² of uncancelled charge. Any faces with which it leaves its phase are passed over, so its faces needn't be those that it has at other thicknesses.", "r²SCAN+rVV10": 45.0}, {"member": "4 layers", "note": "It has left its phase, as it was cut."}, {"member": "5 layers", "note": "It has left its phase, as it was cut."}, {"member": "6 layers", "note": "It has left its phase, as it was cut, and its middle fits the monoclinic (P2₁/c) crystal."}, {"member": "7 layers", "note": "It has left its phase, as it was cut, and its middle fits the monoclinic (P2₁/c) crystal."}, {"member": "8 layers", "note": "It has left its phase, as it was cut, and its middle fits the monoclinic (P2₁/c) crystal."}, {"member": "12 layers", "note": "A film that we count as having left this phase is 0.99 J/m² lower in r²SCAN+rVV10. Its faces have over 11 μC/cm² of uncancelled charge. The relaxation of the film didn't fully settle, and a force of 0.03 eV/Å is left. The gap of the film is closed in r²SCAN+rVV10, so electrons may have moved between its faces or into empty states. Its k-mesh is then too coarse, so its energies and the vacuum's step are unsure, and no band edge is given. A triplet of the film was tried, and didn't converge. Any faces with which it leaves its phase are passed over, so its faces needn't be those that it has at other thicknesses.", "r²SCAN+rVV10": 59.0}]}]}